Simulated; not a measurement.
{"formula": "Ta2Nb3", "space_group": "C2/m", "property": "electric field gradients and quadrupole couplings", "method": {"name": "r²SCAN", "program": "dft", "known_error": "In our tests on 74 crystals, 83 quadrupole couplings of various elements lay typically 10% from the measured ones, and within 25% four times in five, though small ones can be far off."}, "notes": ["The gradients are for atoms at rest. Vzz is the tensor's principal value of largest size. A coupling is the size of eQVzz/h, for the isotope's tabulated quadrupole moment Q (Stone, IAEA, INDC(NDS)-0833, 2021). A site's number counts its element's sites in the structure's order.", "Spin–orbit coupling is left out, which can move the gradients at and beside Ta. In our tests it moved some heavy elements' by next to nothing, and Bi's in Bi₂Se₃ by over half."], "caution": "Some of these results are doubtful; see the notes after them.", "values": {"sites": {"Ta1": {"Vzz_1e21_V_per_m2": -4.21, "asymmetry": 0.26, "isotope": "181Ta", "quadrupole_coupling_size_MHz": 323, "highest_NQR_line_MHz": 68.7}, "Ta2": {"Vzz_1e21_V_per_m2": 2.71, "asymmetry": 0.09, "isotope": "181Ta", "quadrupole_coupling_size_MHz": 207, "highest_NQR_line_MHz": 44.4}, "Nb1": {"Vzz_1e21_V_per_m2": -1.66, "asymmetry": 0.36, "Vzz_axis": "at 64° to its shortest bond (to Nb)", "isotope": "93Nb", "quadrupole_coupling_size_MHz": 12.9, "highest_NQR_line_MHz": 2.12}, "Nb2": {"Vzz_1e21_V_per_m2": 1.4, "asymmetry": 0.96, "Vzz_axis": "towards a neighbouring Nb", "isotope": "93Nb", "quadrupole_coupling_size_MHz": 10.8, "highest_NQR_line_MHz": 1.66}, "Nb3": {"Vzz_1e21_V_per_m2": -0.79, "asymmetry": 0.63, "Vzz_axis": "at 64° to its shortest bond (to Nb)", "isotope": "93Nb", "quadrupole_coupling_size_MHz": 6.13, "highest_NQR_line_MHz": 0.988}}}, "structure": {"cell": {"a": 14.029, "b": 4.659, "c": 5.733, "beta": 105.82}, "sites": [["Ta", "4i", 0.1014, 0, 0.1564], ["Ta", "4i", 0.3032, 0, 0.4562], ["Nb", "4i", 0.0991, 0, 0.6519], ["Nb", "4i", 0.2967, 0, 0.9468], ["Nb", "4i", 0.496, 0, 0.2451]], "relaxed_in": "r²SCAN", "starting_structure": "a guess, made by putting other elements into another crystal's structure, and relaxing or resizing it with learned potentials"}, "ground_state": {"method": "r²SCAN", "program": "dft", "energy_above_hull_meV_per_atom": 0, "magnetic_order": "none"}, "notes_on_the_results": {"notes": ["By Löwdin's projections, Nb1's d orbitals hold 4.42 electrons, and dxy + dx²−y² − (dxz + dyz)/2 − dz² is +0.01, with z along the axis of Vzz; Nb2's d orbitals hold 4.40 electrons, and dxy + dx²−y² − (dxz + dyz)/2 − dz² is 0.00, with z along the axis of Vzz; Nb3's d orbitals hold 4.39 electrons, and dxy + dx²−y² − (dxz + dyz)/2 − dz² is −0.01, with z along the axis of Vzz. These counts move charge from anions to cations, so they compare only between sites with like neighbours, and to about 0.03 electron. A positive imbalance makes Vzz more positive, but uneven p orbitals, which aren't counted, often outweigh it.", "At Ta1 and Ta2, a coarser mesh of k-points may change the gradient by up to a quarter, or by 0.04 × 10²¹ V/m² where it is small.", "Where the asymmetry is near 1, Vzz's sign and axis say little."]}, "run_times": {"this_property": ["r²SCAN single point with electric field gradients, 2 runs (10 atoms): 22 s (1,188 k-points) and 42 s (2,520 k-points) on 16 vCPUs (AMD EPYC).", "r²SCAN single point (10 atoms, 576 k-points): 18 s on 16 vCPUs (AMD EPYC).", "Together these used 22 vCPU-minutes."]}}